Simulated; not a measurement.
{"formula": "In2O3", "space_group": "Ia-3", "property": "point defect", "of": {"defect": "Li on In's site", "site": ["In", "24d", 0.2839, 0, 0.25]}, "method": {"name": "HSE06 supercell at one k-point, with the atoms relaxed from where r²SCAN left them after a search in PBEsol, and corrected for its size, with r²SCAN's changes of energy in a larger supercell of 160 atoms", "program": "VASP 6.6.1, with our DFT code for the band gap and the permittivities, and pydefect 0.10.1 for the correction", "known_error": "This sort of defect wasn't checked systematically, but donors' levels deeper than 0.1 eV were 0.3 eV from measured ones on average, and anion vacancies' 0.5 eV; those tests had no larger supercell and no relaxation in the hybrid. This method failed a later check on impurities of many sorts, though it would have passed without the cases in Ge. It missed 11 of 52 measured levels, and we allowed at most a fifth. With each missed one put at a band edge, it was off by 17% of the gap on average, and a guess of mid-gap by 24%. That leaves out 54 more, which it hadn't settled or hadn't been run for. Of the 33 in hosts other than Ge it missed 2, and was off by 9%, against that guess's 24%."}, "notes": ["VASP then relaxed the perfect cell and eight of the defect's structures in HSE06, on the same lattice. The perfect cell's atoms hardly moved. The valence-band top is the perfect cell's highest level, moved by r²SCAN's step from its k-point to the true top, and the gap of 2.6 eV is HSE06's by our DFT code.", "An element's sites are numbered in the order in which the structure lists them.", "The remaining notes are on the crystal's structure and ground state.", "The gap of an oxide of Zn, Cd, In or tetravalent Sn in r²SCAN is often half the real one."], "caution": "Some of these results are doubtful; see the notes after them.", "structure": {"cell": {"a": 10.158}, "sites": [["In", "8a", 0, 0, 0], ["In", "24d", 0.2839, 0, 0.25], ["O", "48e", 0.0954, 0.1402, 0.6321]], "relaxed_in": "r²SCAN", "starting_structure": "a measured one from the Crystallography Open Database"}, "values": {"stable_charges": null, "transition_levels": null}, "ground_state": {"method": "r²SCAN", "program": "our DFT code", "energy_above_hull_meV_per_atom": 0, "magnetic_order": "none"}, "notes_on_the_results": {"notes": ["Charges from +4 to −2 were calculated, in a supercell of 80 atoms whose images lie 10.2 Å apart. There, at one mean-value k-point, away from Γ, VASP relaxed 88 defect structures with PBEsol, and then, with r²SCAN, the best at each charge that the defect held. A relaxation stops, often at its first step in the second functional, once it is predicted to gain under 4 meV more in the first or 8 meV in the second, and that gain is counted. One that runs out of steps may have up to 50 meV left. The size correction (after Kumagai and Oba) uses a static permittivity of 10.5. Each of two sites of In had its own search through the charges. The numbers here are for the site In2, on which the defect costs least in r²SCAN, to within 0.05 eV, at a charge of 0.", "With r²SCAN, VASP also relaxed the states that are stable or nearly so in a larger supercell, of 160 atoms whose images lie 14.4 Å apart, and corrected them likewise. That changed their energies by +0.10 eV at +3, +0.11 eV at +2, +0.05 eV at +1, 0.00 eV at 0, +0.11 eV at −1 and +0.03 eV at −2. HSE06 wasn't run in that cell, and its energies at those charges are given the same changes.", "Its levels in HSE06 aren't settled, since not every run finished soundly.", "Counting from the valence-band top, the study from r²SCAN's energies, in the same gap, has (+3/+1) at 0.11 eV; (+1/0) at 1.17 eV; (0/−2) at 1.64 eV. Not all of that study's levels are settled.", "These further numbers aren't settled. By HSE06's own states, at +3, +2, +1, 0, −1 and −2, (+3/+1) lies 0.13 eV above the valence-band top, (+1/0) lies 1.27 eV above the valence-band top, the metastable (−1/−2) lies 1.28 eV below the conduction-band bottom and (0/−2) lies 0.88 eV below the conduction-band bottom.", "This defect has no settled list of stable charges in r²SCAN, HSE06 or DD-RSH-CAM, so the functionals aren't compared on those, or on whether it has donor or acceptor levels. The one level that can be compared is (0/−2): r²SCAN and DD-RSH-CAM put it 63% and 69% of the way up their gaps, and differ by 6% of the gap. Levels that aren't settled in HSE06 or DD-RSH-CAM are left out of this comparison, and the functionals may differ more on those. These results aren't independent: each hybrid starts from r²SCAN's structures and spins and tries no other charge, and r²SCAN takes HSE06's band edges.", "Across a series of dopants on In's site in this crystal, r²SCAN and HSE06 mostly agree on the trend of the levels that both give as values. Among 13 dopants, 40 pairs of those levels have the same charges and lie at least 5% of the gap apart in some functional, and both put 38 of these pairs in the same order. That leaves out any level that one of them doesn't settle, on which they may agree less. On whether a dopant can turn positive, negative, both or neither anywhere in the gap, they agree for 12 of the 14 whose stable charges both give. DD-RSH-CAM has too few of those levels to be compared."]}, "run_times": {"this_property": ["Our DFT code, r²SCAN single point (40 atoms, 3×3×3 k-mesh): 7 s on 4 vCPUs (AMD EPYC).", "Our DFT code, HSE06 single point with band energies (40 atoms, 3×3×3 k-mesh, bands at 4 k-points): 1.7 min on 32 vCPUs (AMD EPYC).", "Our DFT code, r²SCAN single point with band energies (40 atoms, 32 k-points, bands at 4 k-points): 18 s on 4 vCPUs (AMD EPYC).", "Our DFT code, r²SCAN DFPT Γ-point phonons, permittivity and Born charges with their ground state (40 atoms, 3×3×3 k-mesh, further k-points of its own for the field's response): 2.6 min on 16 vCPUs (AMD EPYC).", "pydefect, finite-size charge corrections, 107 runs: 2 to 7 s each on 4 vCPUs, summing to 5.1 min.", "Its runs, timed or not, include those on the perfect crystal, and the semilocal search for the defect's structures."]}}